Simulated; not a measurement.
{"formula": "NaCrVF6", "space_group": "P-31c", "property": "electric field gradients and quadrupole couplings", "method": {"name": "r²SCAN+U (U = 1 eV on Cr and 1 eV on V)", "program": "dft", "known_error": "In our tests on 74 crystals, none a known magnet or with a U, 83 quadrupole couplings lay typically 10% from the measured ones, but small ones can be far off, and in four salts with nearly degenerate d orbitals Fe's Mössbauer splittings were mostly 1.6 to 3 times too large."}, "notes": ["The gradients are for atoms at rest. Vzz is the tensor's principal value of largest size. A coupling is the size of eQVzz/h, for the isotope's tabulated quadrupole moment Q (Stone, IAEA, INDC(NDS)-0833, 2021).", "The gradients are those of the magnetic state, whose order, uneven filling of the orbitals or slight distortion can give a site a gradient or an asymmetry that the structure's symmetry forbids. Where it makes a site's atoms differ, the largest is given. An NQR line leaves out the hyperfine field of that order, which would split it.", "The remaining notes are on the crystal's structure and ground state.", "In our tests on five chlorides and bromides, the gap in r²SCAN with a U was up to 1.5 eV too narrow. We have tested no fluoride, whose gap may be several eV too narrow.", "r²SCAN+U can choose the wrong magnetic order, or give one to a crystal that really has none."], "caution": "Some of these results are doubtful; see the notes after them.", "structure": {"cell": {"a": 5.311, "c": 9.445}, "sites": [["Na", "2b", 0, 0, 0], ["Cr", "2c", "1/3", "2/3", 0.25], ["V", "2d", "2/3", "1/3", 0.25], ["F", "12i", 0.0231, 0.3685, 0.1399]], "relaxed_in": "r²SCAN+U (U = 1 eV on Cr and 1 eV on V)", "starting_structure": "a calculated one from the Alexandria database"}, "values": {"sites": {"Na": {"Vzz_1e21_V_per_m2": 0.032, "asymmetry": 0.0, "Vzz_axis": "along c", "isotope": "23Na", "quadrupole_coupling_size_MHz": 0.081, "highest_NQR_line_MHz": 0.04}, "Cr": {"Vzz_1e21_V_per_m2": 0.99, "asymmetry": 0.0, "isotope": "53Cr", "quadrupole_coupling_size_MHz": 3.6, "highest_NQR_line_MHz": 1.8}, "V": {"Vzz_1e21_V_per_m2": 1.22, "asymmetry": 0.0, "isotope": "51V", "quadrupole_coupling_size_MHz": 1.54, "highest_NQR_line_MHz": 0.33}, "F": {"Vzz_1e21_V_per_m2": -6.93, "asymmetry": 0.97}}}, "ground_state": {"method": "r²SCAN+U", "program": "dft", "energy_above_hull_meV_per_atom": 14, "magnetic_order": "ferromagnetic", "kind_of_order_is_decided_in_this_method": false}, "notes_on_the_results": {"notes": ["Where the asymmetry is near 1, Vzz's sign and axis say little.", "The remaining notes are on the crystal's structure and ground state.", "The crystal lies 14 meV per atom above another structure of this formula, one built by analogy with a form of NaMnCrF₆, in space group P321.", "The magnetic order is undecided, since the lowest states are too close to rank with confidence.", "The gap depends on the order: in r²SCAN+U and on the same k-points, another state, with opposed spins and no net moment, has a gap that is 0.05 eV wider."]}, "run_times": {"this_property": ["r²SCAN+U single point with electric field gradients (18 atoms, 192 k-points, spin-polarised): 18 s on 16 vCPUs (Intel Xeon)."]}}